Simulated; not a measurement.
{"formula": "Y2PtCuAl4", "space_group": "Amm2", "property": "electric field gradients and quadrupole couplings", "method": {"name": "r²SCAN", "program": "dft", "known_error": "These runs use's own PAW data, which differ from the ground state's."}, "notes": ["The gradients are for atoms at rest. Vzz is the tensor's principal value of largest size. A coupling is the size of eQVzz/h, for the isotope's tabulated quadrupole moment Q (Stone, IAEA, INDC(NDS)-0833, 2021). A site's number counts its element's sites in the structure's order.", "Spin–orbit coupling is left out, which can move the gradients at and beside Pt. In our tests it moved some heavy elements' by next to nothing, and Bi's in Bi₂Se₃ by over half.", "We haven't compared a gradient at Pt with measurement, so the known error doesn't cover it."], "caution": "Some of these results are doubtful; see the notes after them.", "structure": {"cell": {"a": 6.826, "b": 4.224, "c": 10.264}, "sites": [["Y", "2a", 0, 0, 0], ["Y", "2b", 0.5, 0, 0.1388], ["Pt", "2a", 0, 0, 0.2811], ["Cu", "2b", 0.5, 0, 0.8593], ["Al", "4c", 0.1986, 0, 0.7179], ["Al", "4c", 0.3069, 0, 0.4246]], "relaxed_in": "r²SCAN", "starting_structure": "a calculated one from the Open Quantum Materials Database"}, "values": {"sites": {"Y1": {"Vzz_1e21_V_per_m2": -8.75, "asymmetry": 0.77}, "Y2": {"Vzz_1e21_V_per_m2": 4.7, "asymmetry": 0.89}, "Pt": {"Vzz_1e21_V_per_m2": 16.0, "asymmetry": 0.07, "Vzz_axis": "along a"}, "Cu": {"Vzz_1e21_V_per_m2": 2.61, "asymmetry": 0.35, "isotope": "63Cu", "quadrupole_coupling_size_MHz": 13.9, "highest_NQR_line_MHz": 7.09}, "Al1": {"Vzz_1e21_V_per_m2": 2.42, "asymmetry": 0.23, "isotope": "27Al", "quadrupole_coupling_size_MHz": 8.59, "highest_NQR_line_MHz": 2.55}, "Al2": {"Vzz_1e21_V_per_m2": 1.57, "asymmetry": 0.77, "isotope": "27Al", "quadrupole_coupling_size_MHz": 5.55, "highest_NQR_line_MHz": 1.52}}}, "ground_state": {"method": "r²SCAN", "program": "dft", "energy_above_hull_meV_per_atom": 6, "magnetic_order": "none"}, "notes_on_the_results": {"notes": ["By Löwdin's projections in the DFT code, Pt's d orbitals hold 8.97 electrons, and dxy + dx²−y² − (dxz + dyz)/2 − dz² is +0.04, with z along the axis of Vzz. These counts move charge from anions to cations, so they compare only between sites with like neighbours, and to about 0.03 electron. A positive imbalance makes Vzz more positive, but uneven p orbitals, which aren't counted, often outweigh it.", "The gradient at Pt is what is left of large parts that cancel.", "At Y1, Y2, Cu, Al1 and Al2, a coarser mesh of k-points may change the gradient by up to a quarter, or by 0.04 × 10²¹ V/m² where it is small.", "Where the asymmetry is near 1, Vzz's sign and axis say little."]}, "run_times": {"this_property": ["r²SCAN single point with electric field gradients (8 atoms, 2,700 k-points): 1.8 min on 4 vCPUs (Intel Xeon).", "r²SCAN single point with electric field gradients on a coarser k-mesh as a check (8 atoms, 1,344 k-points): 76 s on 4 vCPUs (Intel Xeon).", "r²SCAN single point (8 atoms, 576 k-points): 28 s on 4 vCPUs (AMD EPYC).", "Together these used 14 vCPU-minutes."]}}